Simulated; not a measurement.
{"formula": "La3MgIr2", "space_group": "Ibam", "property": "core-level shift in X-ray photoemission", "of": {"line": "Ir 4f", "reference": "iridium, in space group 225"}, "method": {"name": "r²SCAN without spin–orbit coupling, with a core electron lifted to the Fermi level on one atom in a supercell of 48 atoms, and the valence electrons relaxed (ΔSCF). Our own script subtracts the reference crystal's result", "program": "VASP 6.6.1", "known_error": "In our tests on 43 lines of metals it missed the measured shifts by 0.3 eV on average, and Pd's and Pt's in intermetallics were about 0.6 too high."}, "notes": ["A positive shift is a higher binding energy than the reference's. The initial-state part is from the level's depth in the ground state, and the screening part is positive where the hole is screened less well than in the reference. Satellites, vibrations and surfaces are left out.", "The level's depth is from the crystal's own cell, and the screening part from two runs of the supercell with the same settings, with the hole and without. There the hole's atom is a species of its own, and the others may have softer PAW files.", "The reference was calculated at its measured structure."], "values": {"binding_energy_from_the_fermi_level_eV": 59.7, "binding_energy_shift_eV": -1.1, "initial_state_part_eV": -1.47, "screening_part_eV": 0.38, "counted_from": "the Fermi level", "reference_counted_from": "the Fermi level"}, "structure": {"cell": {"a": 6.814, "b": 13.581, "c": 7.312}, "sites": [["La", "4a", 0, 0, 0.25], ["La", "8g", 0, 0.2771, 0.25], ["Mg", "4d", 0.5, 0, 0], ["Ir", "8j", 0.2176, 0.136, 0]], "relaxed_in": "r²SCAN", "starting_structure": "a calculated one from the Alexandria database"}, "ground_state": {"method": "r²SCAN", "program": "our DFT code", "energy_above_hull_meV_per_atom": 7, "magnetic_order": "none"}, "run_times": {"this_property": ["VASP, r²SCAN ground state with its core levels, 2 runs: 13 s (1 atom, 24×24×24 k-mesh) and 8.9 min (12 atoms, 256 k-points) on 16 vCPUs (AMD EPYC).", "VASP, r²SCAN ΔSCF core-level binding energy from a ground state and a core-hole run, 2 runs: 4.0 min (27 atoms, 4×4×4 k-mesh) and 33 min (48 atoms, 32 k-points) on 16 vCPUs.", "Together these used 12 vCPU-hours.", "Its runs, timed or not, include those on its reference."]}}